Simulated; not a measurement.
{"formula": "NbFeB", "space_group": "P-62m", "property": "plasma frequency and Fermi velocity", "method": {"name": "r²SCAN", "program": "The DFT code and BoltzTraP2 26.3.1", "known_error": "In our tests on 28 metals, its plasma frequencies missed the measured ones by 13% in the median and were mostly too high, most of all in the magnets Fe and FeSn, at 1.7 and 2.6 times the measured."}, "notes": ["BoltzTraP2 interpolated the bands from 840 irreducible k-points. The sums over the Fermi surface are at 300 K, without spin–orbit coupling, averaged over magnetic domains. The plasma frequency is Drude's, unscreened. All electrons are taken to have one mean free path λ, which isn't calculated. Correlations that make electrons heavier are left out.", "These are the figures of the magnetic order that is given, and can change much with that order.", "The remaining notes are on the crystal's structure and ground state.", "A real form can lie above another if it is made at high pressure or temperature. DFT can also misrank two forms, as r²SCAN puts rutile above anatase, and hcp Co above bcc.", "r²SCAN puts the magnetic metals Cr, Fe and Co too low in energy beside many of their compounds, so one that has been made can seem unstable, most of all where that element is among its competing phases.", "r²SCAN can give a metal moments that are too large, or that the real one lacks, and can choose the wrong order."], "caution": "The crystal's structure or ground state is in some doubt; see the notes after the results.", "structure": {"cell": {"a": 6.036, "c": 3.171}, "sites": [["Nb", "3f", 0.4094, 0, 0], ["Fe", "3g", 0.7569, 0, 0.5], ["B", "1a", 0, 0, 0], ["B", "2d", "1/3", "2/3", 0.5]], "relaxed_in": "r²SCAN", "starting_structure": "a calculated one from the Materials Project"}, "values": {"plasma_frequency_eV": 2.2, "rms_fermi_velocity_1e5_m_per_s": 2.22, "resistivity_times_mean_free_path_1e-16_ohm_m2": 26.3, "lowest_plasma_frequency_eV": 1.77, "highest_plasma_frequency_eV": 2.88, "resistivity_times_mean_free_path_along_best_axis_1e-16_ohm_m2": 16.9, "resistivity_times_mean_free_path_along_worst_axis_1e-16_ohm_m2": 36.5, "spin_polarisation_of_current_percent": -13}, "ground_state": {"method": "r²SCAN", "program": "dft", "energy_above_hull_meV_per_atom": 62, "magnetic_order": "ferrimagnetic"}, "notes_on_the_results": {"notes": ["The plasma frequency is 1.77 eV in the ab plane and 2.88 along c, with a root mean square of 2.20.", "The resistivity times λ is 36.5 × 10⁻¹⁶ Ω m² in the ab plane and 16.9 along c, with a harmonic mean of 26.3.", "The mean plasma frequency is 1.45 eV for the majority spin and 1.66 eV for the minority spin, which add in squares. In these sums the two spins have 0.27 and 0.15 states per eV and atom, with root-mean-square velocities of 1.83 and 2.78 × 10⁵ m/s. With one relaxation time, the current's spin polarisation is 13%, in favour of the minority spin.", "The remaining notes are on the crystal's structure and ground state.", "Another structure of this formula, one built by analogy in space group Cmcm, lies 9 meV per atom below the crystal.", "A non-collinear magnetic order, of which none was calculated, is likely to be lower.", "In its magnetic order, a distortion shifts atoms by up to 0.01 Å, which is averaged out in the structure that is given."]}, "run_times": {"this_property": ["r²SCAN single point with band energies, 6 runs (9 atoms, 864 k-points, spin-polarised): from 47 s (bands at 320 k-points) to 1.7 min (bands at 354 k-points) on 16 vCPUs, summing to 6.1 min.", "BoltzTraP2, band interpolation and Boltzmann transport, 3 runs (9 atoms): from 8 s (11 bands, 139 irreducible k-points) to 8 s (12 bands, 840 irreducible k-points) on 4 vCPUs, summing to 24 s.", "Together these used 99 vCPU-minutes."]}}